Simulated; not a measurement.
{"formula": "RbNaCd2Sb2", "space_group": "P-3m1", "property": "a calculation that gave no result", "of": {"calculation": "an absorption spectrum with spin–orbit coupling", "settings": {"gap": "HSE06", "wavelength": 589, "thickness": 500}}, "method": {"name": "an absorption spectrum with spin–orbit coupling, for the crystal as relaxed in r²SCAN+rVV10", "program": "dft"}, "notes": ["The remaining notes are on the crystal's structure and ground state.", "The ground state's two gaps alone don't show whether spin–orbit coupling has inverted the bands."], "caution": "The crystal's structure or ground state is in some doubt; see the notes after the results.", "structure": {"cell": {"a": 4.839, "c": 9.008}, "sites": [["Rb", "1a", 0, 0, 0], ["Na", "1b", 0, 0, 0.5], ["Cd", "2d", "1/3", "2/3", 0.3437], ["Sb", "2d", "1/3", "2/3", 0.7212]], "relaxed_in": "r²SCAN+rVV10", "starting_structure": "a calculated one from the Alexandria database"}, "ground_state": {"method": "r²SCAN+rVV10", "program": "dft", "energy_above_hull_meV_per_atom": 18, "magnetic_order": "none"}, "notes_on_the_results": {"notes": ["With spin–orbit coupling r²SCAN's bands have no gap, against 0.11 eV without it, and a metal's spectrum with the coupling hasn't been set up here.", "The remaining notes are on the crystal's structure and ground state.", "In r²SCAN+rVV10, a gap as narrow as this crystal's is often half the real one, or less."]}, "run_times": {"this_calculation": ["r²SCAN single point, 2 runs (6 atoms): 4 s (75 k-points) and 8 s (243 k-points) on 4 vCPUs.", "r²SCAN single point with band energies, 3 runs (6 atoms, 196 k-points): from 8 s (bands at 13 k-points) to 16 s (bands at 111 k-points) on 4 vCPUs (Intel Xeon), summing to 33 s.", "r²SCAN+SOC single point with band energies (6 atoms, 108 k-points, with a search for the band edges over many further k-points): 8 s on 16 vCPUs (Intel Xeon).", "Together these used 5.1 vCPU-minutes."]}}